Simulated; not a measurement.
{"formula": "Ce2O3", "space_group": "Ia-3", "property": "electric field gradients and quadrupole couplings", "method": {"name": "r²SCAN+U (U = 1 eV on Ce)", "program": "dft", "known_error": "In our tests on 74 crystals, none a known magnet or with a U, 83 quadrupole couplings lay typically 10% from the measured ones, but small ones can be far off, and in four salts with nearly degenerate d orbitals Fe's Mössbauer splittings were mostly 1.6 to 3 times too large."}, "notes": ["The gradients are for atoms at rest. Vzz is the tensor's principal value of largest size. A coupling is the size of eQVzz/h, for the isotope's tabulated quadrupole moment Q (Stone, IAEA, INDC(NDS)-0833, 2021). A site's number counts its element's sites in the structure's order.", "Spin–orbit coupling is left out, which can move the gradients at and beside Ce. In our tests it moved some heavy elements' by next to nothing, and Bi's in Bi₂Se₃ by over half.", "The gradients are those of the magnetic state, whose order, uneven filling of the orbitals or slight distortion can give a site a gradient or an asymmetry that the structure's symmetry forbids. Where it makes a site's atoms differ, the largest is given. An NQR line leaves out the hyperfine field of that order, which would split it.", "The remaining notes are on the crystal's structure and ground state.", "In our tests on UO₂, CeO₂ and CeF₃, the gap in r²SCAN+U was about 1 to 3 eV too narrow (against the measured gaps in Chen and Kaltsoyannis, J. Phys. Chem. C 126, 11426, 2022; Lukens et al., Chemical Science, 2023; and Itoh et al., Journal of Luminescence, 2009).", "r²SCAN+U can choose the wrong magnetic order, or give one to a crystal that really has none."], "caution": "Some of these results are doubtful; see the notes after them.", "structure": {"cell": {"a": 11.23}, "sites": [["Ce", "8a", 0, 0, 0], ["Ce", "24d", 0.279, 0, 0.25], ["O", "48e", 0.101, 0.1394, 0.6292]], "relaxed_in": "r²SCAN+U (U = 1 eV on Ce)", "starting_structure": "a calculated one from the Materials Project"}, "values": {"sites": {"Ce1": {"Vzz_1e21_V_per_m2": null}, "Ce2": {"Vzz_1e21_V_per_m2": null}, "O": {"Vzz_1e21_V_per_m2": -0.93, "asymmetry": 0.97, "Vzz_axis": "at 34° to its shortest bond (to Ce)", "isotope": "17O", "quadrupole_coupling_size_MHz": 0.577, "highest_NQR_line_MHz": 0.153}}}, "ground_state": {"method": "r²SCAN+U", "program": "dft", "energy_above_hull_meV_per_atom": 0, "magnetic_order": "ferromagnetic", "kind_of_order_is_decided_in_this_method": false}, "notes_on_the_results": {"notes": ["In 10²¹ V/m², Vzz comes out as +20.9 (asymmetry 0.00) at Ce1 and −11.4 (asymmetry 0.61) at Ce2. That isn't given as a value, since the f shell may be partly filled, and this calculation can't be relied on for which of its orbitals are filled.", "By Löwdin's projections, O's p orbital along the axis of Vzz holds 1.65 electrons, and the two across it 1.65 each on average. These counts move charge from anions to cations, so they compare only between sites with like neighbours, and to about 0.03 electron. In our tests an imbalance of under 0.2 electron followed the gradient poorly.", "Where the asymmetry is near 1, Vzz's sign and axis say little.", "The remaining notes are on the crystal's structure and ground state.", "The magnetic order is undecided, since the lowest states are too close to rank with confidence.", "The electrons with a U may settle in several states, and the search for others didn't end, so a lower one may have been missed."]}, "run_times": {"this_property": ["r²SCAN+U single point with electric field gradients (40 atoms, 4×4×4 k-mesh, spin-polarised): 84 s on 16 vCPUs (AMD EPYC).", "r²SCAN+U single point (40 atoms, 4×4×4 k-mesh, spin-polarised): 94 s on 16 vCPUs (AMD EPYC).", "Together these used 47 vCPU-minutes."]}}